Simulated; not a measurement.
{"fragment": "Ta(CH3C(CH2)CH3)F4", "formula": "TaC4H8F4", "face": "Al₃Ta(110)", "about": "Part of a network of reactions for the thermal atomic layer deposition of Al3Ta on itself. The slab was cut from the crystal at rev-vdW-DF2's lattice (a = 3.846, c = 8.550 Å), and is 8.1 Å thick, with its lowest 57% of atoms held and Al outermost. In rev-vdW-DF2 it had the lowest surface energy of 23 endings of 9 low-index faces that aren't polar, each in its smallest cell, at chemical potentials midway between those of the film's equilibria with its two neighbouring solids. In rev-vdW-DF2's tests of this slab with Cl, CO and an adatom, a finer k-mesh than the energies' moved an energy of adsorption by up to 0.01 eV (0.7%), a wider cell (where the site was the same) by 0.01 eV (0.6%), and more held layers by 0.04 eV (2.3%), where the percentages are of those energies' mean size.", "method": "Plane-wave PAW DFT. rev-vdW-DF2 made the structures and vibrations, from starts that learned potentials proposed, and r²SCAN+rVV10, optB88-vdW and RPBE are single points on those structures. optB88-vdW is close kin to rev-vdW-DF2, so their agreement shows little, and RPBE has no dispersion, so it binds large fragments too weakly. A star marks what is adsorbed. Each fragment is alone in its cell on a clean face, where a film that grows is crowded and rough. Energies are electronic, with no zero-point energy unless they say so. The slab is Al66Ta18, with its lowest 48 atoms held, in a cell of 1.40 nm² by 27.5 Å, with a dipole correction. Its k-mesh is 2×2 shifted for structures and 3×3 for energies, which are extrapolated from a Gaussian smearing of 0.2 eV. Each energy had a search for lower electronic states. rev-vdW-DF2's also tested for a magnet, and the other methods have spin only where it found one. Free molecules and solids were relaxed in rev-vdW-DF2 too, in cells and meshes of their own, and each method has one cutoff for them and the slab. Atoms count as bonded within 1.22 times the sum of their covalent radii plus 0.1 Å, and hollows of different stacking aren't told apart. Wavenumbers are with the slab held still, so by the reduced mass the stretch of a bond to one of its atoms is too low, by up to about half where that atom is much the lighter.", "search": "The learned potential PET-MAD relaxed 112 starts, which were made by docking it at random sites. It then tried 96 changes to the lowest. Another learned potential relaxed 144 more starts. DFT relaxed 5 of the proposed structures.", "known_errors": ["Against 9 binding energies of H, O and small molecules on Ru, Rh and Ir, derived from measurements, the mean absolute error was 0.33 eV (29% of the mean size) in rev-vdW-DF2, 0.49 (43%) in r²SCAN+rVV10, 0.33 (29%) in optB88-vdW and 0.29 (25%) in RPBE. In rev-vdW-DF2, all of them were too strong. RPBE's error is mostly that of NH₃ and two alkanes, which it binds too weakly or not at all. In rev-vdW-DF2, 7 differences between them of over 0.2 eV (0.61 on average) were 25% off, and 100% had the right sign. So rev-vdW-DF2 missed our pass mark (0.2 eV and 25%, with differences under 50% off and 85% right in sign). Trends between faces are barely tested. No measured case had a halogen, a precursor or a large ligand, or was on Mo or a compound.", "In all 26 whole reactions that were checked against tabulated enthalpies (of metal halides, carbonyls and RuO₄), all four methods put the way from the gaseous precursor to the film too far uphill, by a mean 1.6 to 1.9 eV a molecule (47% to 57% of the mean size). Their spread doesn't show this error, and how it's shared among the steps is unknown.", "A random 75 early fragments were searched again, about three times as hard and from another seed. In rev-vdW-DF2 that found a state over 0.1 eV lower (3% of a mean formation energy) in 6 of them, by at most 0.8 eV. The larger ones among them had had about 50 to 65 starts on PET-MAD, where later ones have 112."], "first_starts_that_became_something_else_on_PET-MAD": {"Ta(CH3C(CH2)CH3)F3* + F*": 6}, "formation_energy_eV": {"reaction": "Ta(solid) + 4 CH4(g) + 4 HF(g) → Ta(CH3C(CH2)CH3)F4* + 6 H2(g)", "rev-vdW-DF2": -3.3, "r²SCAN+rVV10": -3.59, "optB88-vdW": -3.8, "RPBE": -1.1, "range": "2.70 eV, 92% of their mean size (0.50 eV without RPBE)", "signs": "agree"}, "in_rev-vdW-DF2": {"bonded": "Ta to 4 Al and 1 Ta; C to 1 Al; F to 1 Al (×3)", "bonds_to_the_slab_Å": {"Ta1–Al(s)": [2.95, 3.12, 3.15, 3.25], "Ta1–Ta(s)": [3.14], "C2–Al(s)": [2.24], "F14–Al(s)": [1.8], "F15–Al(s)": [1.78], "F17–Al(s)": [1.87]}, "own_bonds_Å": {"Ta1–C2": 2.31, "Ta1–C5": 2.17, "C2–C5": 1.5, "C5–C6": 1.52, "C5–C10": 1.52, "Ta1–F14": 2.18, "Ta1–F15": 2.24, "Ta1–F16": 1.89, "Ta1–F17": 2.1}, "bader_charge_e": -1.94, "bader_charges_e": {"Ta1": 2.11, "C2": -0.69, "C5": -0.23, "C6": 0.01, "C10": 0.04, "F14": -0.87, "F15": -0.87, "F16": -0.61, "F17": -0.85}, "work_function_eV": {"clean": 4.01, "with_it": 4.36}, "d_band_centre_of_the_bonded_atoms_when_clean_eV": 0.47, "largest_move_of_a_slab_atom_Å": 0.16, "poses_and_their_eV_above_it_on_the_structures_mesh": [["Ta to 4 Al and 1 Ta; C to 1 Al; F to 1 Al (×3)", 0.0], ["Ta to 4 Al and 1 Ta; C to 1 Al; F to 1 Al (×3)", 0.05], ["Ta to 4 Al and 1 Ta; F to 1 Al (×4)", 0.13], ["Ta to 4 Al and 1 Ta; F to 1 Al (×4)", 0.24]], "structure_Å": "Ta1 0.00 0.00 1.91; C2 -1.26 -1.88 2.39; H3 -2.13 -2.50 2.11; H4 -0.54 -2.53 2.89; C5 -1.67 -0.64 3.14; C6 -3.06 -0.12 2.83; H7 -3.28 -0.05 1.75; H8 -3.83 -0.78 3.28; H9 -3.20 0.88 3.26; C10 -1.43 -0.65 4.64; H11 -1.42 0.37 5.05; H12 -0.47 -1.12 4.91; H13 -2.24 -1.21 5.14; F14 1.50 -1.58 1.82; F15 1.46 1.70 1.78; F16 0.99 0.08 3.52; F17 -1.11 1.79 1.92; Ta(s) 0.13 0.09 -1.23; Al(s) -1.26 2.20 0.10; Al(s) 1.56 -2.02 0.07; Al(s) 1.56 2.19 0.07; Al(s) -1.23 -2.02 0.15"}, "run_times": ["a search for a fragment's poses with the learned potential PET-MAD (101 atoms): 1,124 s on 16 vCPUs (Intel Xeon).", "relaxations with a learned potential, and not DFT (101 atoms): 53 s on one shared H100.", "rev-vdW-DF2 relaxation of a slab, 6 runs (84 to 101 atoms): 35 to 1,685 s each on 16 vCPUs (AMD EPYC, Intel Xeon).", "rev-vdW-DF2 single point on a slab, with a search for lower electronic states, 3 runs (84 to 101 atoms): 17 to 449 s each on 16 vCPUs (AMD EPYC, Intel Xeon).", "r²SCAN+rVV10 single point on a slab, with a search for lower electronic states, 2 runs (84 to 101 atoms): 101 to 161 s each on 16 vCPUs (AMD EPYC).", "optB88-vdW single point on a slab, with a search for lower electronic states, 2 runs (84 to 101 atoms): 38 to 110 s each on 16 vCPUs (AMD EPYC, Intel Xeon).", "RPBE single point on a slab, with a search for lower electronic states, 2 runs (84 to 101 atoms): 43 to 47 s each on 16 vCPUs (AMD EPYC).", "rev-vdW-DF2 force constants of an adsorbate by finite differences in the DFT code, 3 runs (101 atoms): 893 to 1,579 s each on 16 vCPUs (Intel Xeon)."]}